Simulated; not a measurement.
{"molecule": "IrCp(C2Me2)", "what": "The cross section and rate for the ionisation of (2-butyne)(cyclopentadienyl)iridium by electrons, with its polarisability, in the gas", "formula": "C9H11Ir", "ligands": {"Cp": "cyclopentadienyl", "C2Me2": "2-butyne"}, "about": "Each species is calculated as one molecule in vacuum, in its lowest form found. Molecules are chosen to fill series, and some have never been made.", "series": ["The ions of MCp(C2Me2), in the gas", "The ions of IrCpL (L neutral), in the gas"], "method": {"structure": "The lowest form found of the neutral, a singlet, from starts that the learned potential OrbMol-v2 proposed. It was relaxed in ωB97X-D3(BJ), in PySCF.", "cross_section": "The binary-encounter-Bethe (BEB) model of Kim and Rudd (Phys. Rev. A 50, 3954), a formula with no fitted constant, on the binding and kinetic energies of Hartree–Fock orbitals from PySCF 2.15.1. Those are in def2-TZVP. The level with the largest share (48%) of the orbital that ωB97X-D3(BJ)'s ion lacks is moved to ωB97M-V's vertical ionisation energy, as is any that lies above that, and the others keep Hartree–Fock's energies, which are often too deep. The rates depend strongly on those levels, so they're rougher than the peak. It's the total over all the ions that a collision gives, but leaves out excitation followed by autoionisation. Orbitals of like energies are listed together. Atoms beyond Ne have that basis uncontracted, and SBKJC core potentials, after Huo and Kim (Chem. Phys. Lett. 319, 576). Ionisation from those cores is left out.", "on_G₀W₀'s_levels": "The same sum, on ωB97X-D3(BJ)'s orbitals in that basis, with their binding energies from PySCF's G₀W₀ (density-fitted, by analytic continuation), and with no level moved. Each estimates a band of the photoelectron spectrum, without spin–orbit coupling, though beyond about 20 eV a real band often breaks up into satellites. Levels that DFT puts deeper than 40 eV only keep DFT's energies, and are marked so. A level's make-up is Löwdin's, in the free atoms' orbitals.", "dipole_and_polarisability": "ωB97M-V without its VV10 term, in PySCF, with all electrons in x2c-TZVPPall and diffuse functions. The polarisability is the electronic part alone, from the dipole in small static fields."}, "checks_against_measurements": ["On 1 measured peak cross section of a transition metal's compound, BEB on Hartree–Fock's levels is off by 0.30 Å² (2.0%), but that is too few to judge. BEB on G₀W₀'s levels is off by 9.7%.", "The rates, and the cross sections away from the peak, aren't checked.", "On 23 measured first photoelectron bands of transition metals' compounds (mostly closed shells), G₀W₀ is off by a mean of 0.25 eV (2.6%) and at most 0.7 eV, which passes the limit of 5% that was set beforehand. Their deeper levels aren't checked.", "On 16 measured polarisabilities (of hydrides, halides, three metallocenes and OsO4), ωB97M-V is off by a mean of 0.31 Å³ (3.6%), which passes the limit of 6% that was set beforehand, as do its trends. It had no case like this one, so this counts as unchecked."], "vertical_ionisation_energy_eV": {"ωB97M-V": 7.54, "PBE0-D3(BJ)": 7.49, "r²SCAN-D4": 7.4, "B2GP-PLYP-D3(BJ)": 7.68}, "Hartree–Fock_orbitals_[binding_eV,kinetic_eV,electrons]": [[8.4, 34.0, 2], [9.1, 29.6, 2], [9.2, 42.4, 2], [9.7, 55.5, 2, "moved to the ionisation energy"], [9.9, 55.3, 2], [11.3, 44.6, 2], [11.5, 35.8, 2], [11.9, 42.0, 2], [14.7, 36.0, 4], [14.9, 28.2, 4], [15.0, 25.8, 2], [15.5, 29.3, 4], [15.8, 33.5, 2], [15.9, 29.6, 2], [16.5, 31.8, 2], [17.9, 37.5, 2], [19.7, 26.8, 2], [20.5, 35.9, 4], [24.6, 39.3, 2], [26.5, 36.3, 2], [26.7, 41.3, 4], [28.8, 41.1, 2], [32.5, 38.0, 2], [66.0, 60.0, 6], [113.6, 45.7, 2], [305.8, 435.9, 18]], "BEB_cross_section_Å²": {"8 eV": 0.0771, "10 eV": 1.01, "12 eV": 2.65, "15 eV": 5.39, "20 eV": 11.0, "30 eV": 19.1, "50 eV": 25.8, "70 eV": 27.1, "100 eV": 26.3, "200 eV": 20.8, "500 eV": 12.2, "1000 eV": 7.4}, "its_peak": {"eV": 72, "Å²": 27.1}, "BEB_rate_coefficient_for_Maxwellian_electrons_m³_per_s": {"kT = 2 eV": {"value": 1.4e-15, "with_the_methods'_highest_and_lowest_ionisation_energies": [1.3e-15, 1.4e-15]}, "kT = 3 eV": {"value": 8.3e-15, "with_the_methods'_highest_and_lowest_ionisation_energies": [8.2e-15, 8.5e-15]}, "kT = 5 eV": {"value": 4.4e-14, "with_the_methods'_highest_and_lowest_ionisation_energies": [4.4e-14, 4.5e-14]}, "kT = 10 eV": {"value": 2e-13, "with_the_methods'_highest_and_lowest_ionisation_energies": [2e-13, 2e-13]}}, "on_G₀W₀'s_levels": {"G₀W₀_levels_[binding_eV,kinetic_eV,electrons,make-up]": [[7.9, 43.2, 2, "48% Ir 5d, 33% C 2p"], [7.9, 52.7, 4, "80% Ir 5d"], [8.0, 39.4, 2, "72% C 2p, 20% Ir 5d"], [9.0, 31.6, 2, "88% C 2p"], [9.9, 42.8, 2, "62% C 2p, 24% Ir 5d"], [10.9, 43.3, 2, "54% C 2p, 38% Ir 5d"], [11.0, 38.6, 2, "58% C 2p, 31% Ir 5d"], [13.3, 37.0, 4, "77% C 2p"], [13.5, 29.5, 2, "84% C 2p"], [14.1, 27.1, 4, "62% C 2p, 35% H 1s"], [14.2, 33.7, 4, "66% C 2p, 26% H 1s"], [14.5, 27.3, 2, "65% C 2p, 24% H 1s"], [14.7, 30.7, 4, "72% C 2p"], [16.0, 38.5, 2, "51% C 2p, 23% C 2s"], [17.7, 27.2, 2, "52% C 2p, 29% H 1s"], [18.1, 36.8, 4, "48% C 2p, 26% C 2s"], [21.4, 40.3, 2, "37% C 2s, 35% C 2p"], [22.9, 40.6, 6, "54% C 2s, 25% C 2p"], [24.6, 41.9, 2, "72% C 2s"], [27.3, 38.5, 2, "60% C 2s, 26% C 2p"], [58.6, 60.8, 4, "99% Ir 5p", "DFT's"], [59.9, 59.9, 2, "96% Ir 5p", "DFT's"], [102.3, 46.8, 2, "95% Ir 5s", "DFT's"], [279.9, 435.5, 18, "99% C 1s", "DFT's"]], "BEB_cross_section_Å²": {"8 eV": 0.0753, "10 eV": 1.73, "12 eV": 3.88, "15 eV": 7.47, "20 eV": 14.3, "30 eV": 23.4, "50 eV": 30.4, "70 eV": 31.5, "100 eV": 30.2, "200 eV": 23.6, "500 eV": 13.7, "1000 eV": 8.29}, "its_peak": {"eV": 69, "Å²": 31.5}, "BEB_rate_coefficient_for_Maxwellian_electrons_m³_per_s": {"kT = 2 eV": 2e-15, "kT = 3 eV": 1.2e-14, "kT = 5 eV": 5.8e-14, "kT = 10 eV": 2.5e-13}, "agreement": "Its first level, at 7.79 eV, is within 1% of ωB97M-V's vertical ionisation energy without its spin–orbit shift. Its peak is 16% above that on Hartree–Fock's levels, and its rate at kT = 3 eV is 40% above theirs."}, "in_ωB97M-V": {"dipole_moment_D": 0.05, "mean_polarisability_Å³": 20.5}, "atoms_in_ωB97X-D3(BJ)_Å": "Ir 0.000 0.000 0.000; C -1.544 1.039 -1.244; C -1.740 -0.393 -1.239; C -0.629 -1.015 -1.890; C 0.315 0.019 -2.158; C -0.274 1.292 -1.802; H -2.237 1.778 -0.846; H -2.625 -0.905 -0.862; H -0.501 -2.079 -2.082; H 1.296 -0.114 -2.612; H 0.201 2.265 -1.918; C 0.832 1.501 2.820; C 0.639 0.475 1.759; C 0.871 -0.824 1.509; C 1.461 -2.037 2.137; H 1.446 2.329 2.433; H -0.139 1.933 3.106; H 1.318 1.092 3.721; H 0.712 -2.843 2.176; H 1.833 -1.848 3.157; H 2.294 -2.409 1.520", "run_times": ["ωB97X-D3(BJ) relaxations of a neutral species, with its vibrations, and its single points in four functionals and with spin–orbit coupling, and its ions at that structure, its Hartree–Fock orbitals and its dipole in small fields, in PySCF (21 atoms): 822 s on 16 vCPUs (AMD EPYC).", "ωB97X-D3(BJ) single points of a neutral and its cation, with the neutral's Hartree–Fock orbitals and G0W0 levels, in PySCF (21 atoms): 144 s on 16 vCPUs (AMD EPYC)."]}